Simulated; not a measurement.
{"formula": "NiSbS", "space_group": "P2_13", "property": "band gap", "method": {"name": "HSE06, without phonons or spin–orbit coupling, but for the values that name the coupling", "program": "dft", "known_error": "In our tests HSE06 closed several narrow gaps, of up to 0.3 eV, and an optical one of 0.75 eV. A zero can also be false where the real crystal has a lower symmetry."}, "notes": ["The calculation keeps the crystal's symmetry, so it could miss a gap that needs orbitals or charges to order, or atoms to pair."], "values": {"band_gap_eV": 0.0, "band_gap_with_spin_orbit_eV": 0.0}, "measured": ["Measured: band gap 0 eV (metallic, no gap)."], "structure": {"cell": {"a": 5.933}, "sites": [["Ni", "4a", 0.2669, 0.2669, 0.2669], ["Sb", "4a", 0.6227, 0.6227, 0.6227], ["S", "4a", 0.869, 0.869, 0.869]], "relaxed_in": "r²SCAN", "starting_structure": "a measured one from the Crystallography Open Database"}, "ground_state": {"method": "r²SCAN", "program": "dft", "energy_above_hull_meV_per_atom": 0, "band_gap_eV": 0.0, "band_gap_with_spin_orbit_eV": 0.0, "magnetic_order": "none"}, "notes_on_the_results": {"notes": ["When HSE06 is made self-consistent with spin–orbit coupling, there is still no gap."]}, "run_times": {"this_property": ["HSE06 single point with band energies (12 atoms, 5×5×5 k-mesh, bands at 3 k-points): 2.2 min on 16 vCPUs (AMD EPYC).", "HSE06 single point (12 atoms, 5×5×5 k-mesh): 34 s on 16 vCPUs (AMD EPYC).", "r²SCAN+SOC single point with band energies (12 atoms, 128 k-points, with a search for the band edges over many further k-points): 18 s on 16 vCPUs (AMD EPYC).", "HSE06+SOC single point with band energies (12 atoms, 5×5×5 k-mesh, bands at 2 k-points): 5.9 min on 32 vCPUs (AMD EPYC).", "Together these used 4.0 vCPU-hours."]}}